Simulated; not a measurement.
{"material": "amorphous Hf₃₂La₃₀Si₂₂Al₁₆ oxide", "nominal_atomic_percent": {"Al": 5.78, "Hf": 11.55, "La": 10.83, "O": 63.9, "Si": 7.94}, "how_its_cells_were_made": "The learned potential PET-MAD-S 1.6 cooled 6 melts of about 100 atoms (starting temperature 4000 to 4500 K) at 88 to 99 K/ps, with its pressure corrected to DFT's, to 45% of their starting temperature, and then to 300 K in a few ps. VASP, in r²SCAN+rVV10 without spin, then relaxed each glass's atoms and volume at 0 K. Springs kept the hot anions from pairing. So fast a quench leaves more disorder than a real glass has, and the composition may really crystallise or unmix.", "cell": "Number 3 of 6. One cell's values scatter about the glass's.", "atoms_in_the_cell": {"Al": 6, "Hf": 11, "La": 12, "O": 65, "Si": 8}, "structure": {"method": "A learned potential's quench, last relaxed in r²SCAN+rVV10 by our DFT code.", "cubic_cell_side_angstrom": 11.368, "positions_angstrom": {"Al": [[6.88, 4.77, 9.71], [10.61, 3.73, 10.56], [7.0, 10.63, 3.49], [9.88, 5.63, 8.41], [9.62, 8.71, 3.77], [2.13, 1.48, 3.61]], "Hf": [[3.02, 4.3, 5.2], [1.37, 6.45, 11.0], [0.45, 1.69, 6.44], [0.48, 10.06, 5.23], [10.76, 5.26, 5.03], [2.42, 7.43, 6.37], [0.94, 1.3, 9.53], [5.04, 7.96, 4.54], [1.59, 4.63, 8.15], [10.21, 6.1, 1.89], [9.45, 10.84, 9.04]], "La": [[5.15, 2.57, 2.63], [1.75, 3.74, 1.41], [7.54, 0.89, 0.09], [1.56, 7.9, 2.71], [3.67, 11.28, 5.67], [4.84, 2.71, 8.48], [9.13, 2.5, 3.64], [7.58, 5.77, 6.19], [4.48, 10.22, 1.67], [11.08, 0.0, 1.43], [4.74, 6.19, 1.12], [6.35, 9.52, 7.86]], "O": [[8.48, 10.95, 7.17], [6.4, 0.16, 2.13], [5.13, 1.68, 6.19], [1.73, 11.02, 4.06], [10.23, 9.03, 8.97], [4.75, 11.28, 8.32], [3.59, 6.34, 5.0], [6.95, 2.5, 4.39], [10.96, 9.65, 3.18], [6.2, 8.55, 1.16], [3.4, 9.95, 10.2], [7.12, 2.86, 1.41], [6.59, 3.03, 9.7], [1.96, 4.72, 10.06], [6.4, 6.96, 3.2], [4.16, 4.03, 1.18], [3.89, 8.14, 2.79], [1.22, 8.22, 4.96], [0.91, 10.89, 10.45], [3.73, 0.81, 3.13], [10.11, 7.05, 3.8], [0.24, 5.15, 3.12], [5.1, 0.34, 11.03], [9.19, 0.92, 2.04], [3.29, 4.01, 7.17], [6.48, 7.8, 5.96], [0.35, 2.43, 10.98], [7.99, 9.14, 3.11], [2.99, 1.2, 9.7], [8.91, 4.7, 4.67], [8.01, 0.04, 4.63], [2.17, 1.99, 5.38], [10.43, 0.45, 5.42], [11.02, 3.25, 5.45], [6.56, 3.75, 6.86], [11.18, 5.04, 0.23], [3.5, 6.96, 10.6], [7.07, 5.18, 0.08], [1.41, 11.16, 6.64], [11.31, 6.62, 9.05], [1.32, 5.47, 6.16], [10.79, 4.19, 8.85], [2.33, 6.09, 1.33], [9.73, 0.3, 10.77], [3.8, 8.84, 6.03], [2.95, 6.46, 8.14], [5.5, 9.93, 4.16], [0.07, 7.43, 0.94], [1.27, 8.4, 10.05], [7.57, 10.53, 9.56], [2.05, 9.6, 1.02], [8.57, 7.23, 1.53], [5.2, 5.33, 9.3], [0.98, 8.51, 7.42], [4.96, 3.95, 4.8], [0.83, 1.75, 2.46], [1.35, 2.62, 8.01], [2.74, 3.34, 3.45], [8.16, 5.56, 8.74], [8.96, 3.36, 10.95], [9.69, 9.41, 5.43], [10.82, 0.87, 8.22], [9.91, 6.08, 6.73], [5.18, 7.88, 8.74], [9.02, 4.46, 1.92]], "Si": [[4.11, 0.01, 9.81], [5.99, 2.93, 5.6], [4.25, 6.67, 9.18], [0.2, 8.21, 8.77], [1.93, 9.71, 10.8], [7.27, 7.91, 2.16], [8.01, 4.02, 0.74], [9.08, 10.92, 5.7]]}}, "density": {"method": "The volume that VASP's r²SCAN+rVV10 gave after the learned potential's quench.", "known_error": "It was 4% from the measured density (root mean square) in 45 oxide glasses and dense films.", "g_per_cm3": 5.72}, "thermal_conductivity": {"method": "Calculated by the harmonic theory of Allen and Feldman, in r²SCAN+rVV10 without spin, by our plane-wave PAW DFT code. That relaxed the cell's atoms again at its volume, to 0.003 eV/Å, and found its force constants by perturbation theory, at 500 eV and Γ. They were interpolated to 4×4×4 wavevectors, with the long-ranged forces of the Born charges. A mode's diffusivity sums its couplings to the others by the heat flux, and we gave that sum's delta function a Gaussian's standard deviation of 1.1 meV, which is four spacings of the lower half of the modes. The modes have Bose–Einstein statistics, and the structure is frozen at every temperature. Anharmonicity, the long free paths of sound waves, any electrons' heat and a film's interfaces are left out.", "known_error": "It usually reads low, and it failed its check on films. For about 55 bulk oxide glasses at room temperature, it gave a median 0.8 of the measured value, and 0.65 to 1.1 for eight in ten. About a quarter of those were measured as diffusivities, which we multiplied by our own heat capacities. For 19 oxide and nitride films the median was 0.8 too, but that range was 0.5 to 1.6, and it predicted the changes between one laboratory's films no better than assuming none. In–Zn and In–Ga–Zn oxides read 0.45 to 0.75, and no oxide of Hf or Zr could be checked. Other temperatures are nearly unchecked, and the cold values can be much lower still, as Si₃N₄'s was at 100 K.", "at_300_k_w_per_m_k": 0.649, "along_x_y_and_z_at_300_k_w_per_m_k": [0.702, 0.62, 0.625], "by_temperature_w_per_m_k": {"100 K": 0.341, "150 K": 0.459, "200 K": 0.545, "250 K": 0.606, "300 K": 0.649, "400 K": 0.703, "500 K": 0.733, "600 K": 0.752}}, "dielectric_response": {"method": "Perturbation theory in r²SCAN+rVV10 by our DFT code, on a shifted 2×2×2 mesh, with the ions' part from the harmonic modes at Γ. One soft mode can dominate that part in a cell.", "known_error": "These weren't themselves checked against measurements. In 356 oxide cells both constants were a median 2% above those of a method in VASP, whose static constant erred by about 25% against measured oxides. That one was 1.6 to 1.8 times too high for five of nine films with much La or Zr, and only 0.4 to 0.6 of the four highest measured constants, those of Nb₂O₅, SrTa₂O₆, LaLuO₃ and a bismuth borate.", "electronic_dielectric_constant": 3.44, "static_dielectric_constant": 14.1, "mean_born_charges_e": {"Al": 2.76, "Hf": 4.63, "La": 4.03, "O": -2.19, "Si": 3.33}}, "run_times": ["r²SCAN+rVV10 relaxation, perturbation theory with a field and Allen–Feldman sums in our DFT code (102 atoms): 712 s on 16 vCPUs (AMD EPYC)."]}